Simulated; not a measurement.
{"formula": "Sr2HfO4", "space_group": "I4/mmm", "property": "point defect", "of": {"defect": "Nb on Hf's site"}, "method": {"name": "DD-RSH-CAM supercell at one k-point, with the atoms held where r²SCAN left them after a search in PBEsol, and corrected for its size", "program": "VASP 6.6.1, with our DFT code for the band gap and the permittivities, and pydefect 0.10.1 for the correction", "known_error": "Seventeen donors' levels were 0.19 eV from measured ones on average, but the six deeper than 0.1 eV were 0.4 off and the worst 1.7."}, "notes": ["Charges from +1 to −3 were calculated, in a supercell of 63 atoms whose images lie 10.8 Å apart. There, at one mean-value k-point, away from Γ, VASP relaxed 22 defect structures with PBEsol, and then, with r²SCAN, the best at each charge that the defect held. A relaxation stops, often at its first step in the second functional, once it is predicted to gain under 4 meV more in the first or 8 meV in the second, and that gain is counted. One that runs out of steps may have up to 50 meV left. The size correction (after Kumagai and Oba) uses a static permittivity of 16 to 92 by axis.", "Where Nb has a partly filled d or f shell, its levels are less sure, since its structures and spins come from semilocal functionals, and a hybrid too can misplace such a shell.", "Each charge's spin was chosen at a k-point that splits degenerate levels, and in PBEsol unless another came close there, so a higher one may be the true one. Only the nearest neighbours are listed, so longer bonds may be left out.", "The remaining notes are on the crystal's structure and ground state.", "The gap in r²SCAN is typically 20 to 30% too narrow, by our tests."], "caution": "Some of these results are doubtful; see the notes after them.", "structure": {"cell": {"a": 4.09, "c": 12.745}, "sites": [["Sr", "4e", 0, 0, 0.3526], ["Hf", "2a", 0, 0, 0], ["O", "4c", 0, 0.5, 0], ["O", "4e", 0, 0, 0.1643]], "relaxed_in": "r²SCAN", "starting_structure": "a calculated one from the Materials Project"}, "values": {"host_band_gap_eV": 6.71, "stable_charges": [1, 0, -1, -2], "transition_levels": [{"charges": "+1/0", "above_valence_band_eV": 4.57, "below_conduction_band_eV": 2.14}, {"charges": "0/-1", "above_valence_band_eV": 5.48, "below_conduction_band_eV": 1.23}, {"charges": "-1/-2", "above_valence_band_eV": 6.09, "below_conduction_band_eV": 0.62}]}, "ground_state": {"method": "r²SCAN", "program": "our DFT code", "energy_above_hull_meV_per_atom": 25, "magnetic_order": "none"}, "notes_on_the_results": {"notes": ["The perfect crystal gains by a distortion that a defect or a carrier set off in another calculation, so it is probably unstable at 0 K, and these numbers are for the undistorted form.", "VASP then ran DD-RSH-CAM on five of the defect's structures and on the perfect cell, with the atoms held. Those are the states that were stable in r²SCAN or might become so, with any other spin that lay lowest in PBEsol but that neither of the two could hold, and the hybrid hasn't tested any other charge. The valence-band top is the perfect cell's highest level, moved by r²SCAN's step from its k-point to the true top, and the gap of 6.7 eV is DD-RSH-CAM's by our DFT code. These values leave out spin–orbit coupling, which hardly changes the ground state's gap. DD-RSH-CAM's share of exact exchange falls from 100% at short range to 26% at long range, which is the inverse of the crystal's electronic permittivity, and is half way between at 0.3 Å. Where a band edge is made of d levels whose shell isn't full, DD-RSH-CAM's gap can be far too wide: by 1 to 3 eV in the monoxides from MnO to NiO (Liu et al., 2020, J. Phys.: Condens. Matter 32, 015502). In our tests it is 0.7 eV too wide in TiO₂, whose shell is empty, and in LiCoO₂, whose cobalt has no moment, it is 6.5 eV where HSE06 gives 4.2.", "As the Fermi level rises through the gap, the defect's charge goes from +1 to 0, then −1, then −2. (+1/0) lies 4.57 eV above the valence-band top and 2.14 eV below the conduction-band bottom. (0/−1) lies 5.48 eV above the valence-band top and 1.23 eV below the conduction-band bottom. (−1/−2) lies 6.09 eV above the valence-band top and 0.62 eV below the conduction-band bottom.", "Counting from the valence-band top, the study from r²SCAN's energies, in HSE06's gap of 5.3 eV, has (+1/0) at 3.96 eV; (0/−1) at 4.60 eV; (−1/−2) at 5.00 eV. That puts (+1/0) 1.31 eV, (0/−1) 0.66 eV and (−1/−2) 0.27 eV below HSE06's conduction-band bottom.", "At a charge of +1, it has 6 O at 2.00 Å, where Hf had 6 O at 2.05 to 2.09 Å. At a charge of 0, with one unpaired electron and 84% of the atoms' spin on one Nb, it has 6 O at 2.03 to 2.07 Å, where Hf had 6 O at 2.05 to 2.09 Å. At a charge of −1, with two unpaired electrons and 90% of the atoms' spin on one Nb, it has 6 O at 2.07 to 2.14 Å, where Hf had 6 O at 2.05 to 2.09 Å. At a charge of −2, with three unpaired electrons and 85% of the atoms' spin on one Nb, it has 6 O at 2.11 to 2.25 Å, where Hf had 6 O at 2.05 to 2.09 Å.", "At a charge of −2, DD-RSH-CAM leaves a force of 0.9 eV/Å, net of any in the perfect cell, on an atom, so that state might gain up to some tenths of an eV by relaxing.", "The remaining notes are on the crystal's structure and ground state.", "Another structure of this formula, one from the Materials Project in space group P4_2/ncm, lies 13 meV per atom below the crystal."]}, "run_times": {"this_property": ["Our DFT code, r²SCAN DFPT permittivity and Born charges with their ground state (7 atoms, 100 k-points, further k-points of its own for the field's response): 16 s on 4 vCPUs (AMD EPYC).", "Our DFT code, RPA@r²SCAN dielectric matrix at one q-point with its ground state (7 atoms, 9 k-points, 957 empty bands, 150 eV screening cutoff): 9 s on 16 vCPUs (AMD EPYC).", "Our DFT code, DD-RSH-CAM single point (7 atoms, 75 k-points): 17 s on 16 vCPUs (AMD EPYC).", "Our DFT code, DD-RSH-CAM's screened stand-in single point with band energies (7 atoms, 75 k-points, bands at 3 k-points): 23 s on 16 vCPUs (AMD EPYC).", "Our DFT code, r²SCAN single point (7 atoms, 100 k-points): 8 s on 4 vCPUs (AMD EPYC).", "Our DFT code, HSE06 single point with band energies (7 atoms, 75 k-points, bands at 3 k-points): 24 s on 16 vCPUs (AMD EPYC).", "Our DFT code, r²SCAN single point with band energies (7 atoms, 243 k-points, bands at 4 k-points): 8 s on 4 vCPUs (AMD EPYC).", "Our DFT code, r²SCAN DFPT Γ-point phonons, permittivity and Born charges with their ground state (7 atoms, 100 k-points, further k-points of its own for the field's response): 38 s on 4 vCPUs (AMD EPYC).", "pydefect, finite-size charge corrections, 28 runs: 2 to 3 s each on 4 vCPUs, summing to 72 s.", "Its runs, timed or not, include those on the perfect crystal, and the semilocal search for the defect's structures."]}}